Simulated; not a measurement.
{"formula": "CsBiSeS", "space_group": "R3m", "property": "Bader charges", "method": {"name": "r²SCAN+rVV10, with Bader's analysis of the density", "program": "our DFT code", "known_error": "In our tests on over 100 crystals, our DFT code's and VASP's mean charges of an element differed by 0.01 e in the median, and by about 0.3 e at most, in perchlorates, where our DFT code's match a calculation with all the electrons."}, "notes": ["A Bader charge is not an oxidation state: in a salt it's usually smaller, and in an alloy it also counts how the atoms share the space.", "Our own script averages the atoms' charges, and gives any maximum of the density on a bond between two like atoms of a non-metal or metalloid to those atoms.", "The values leave out spin–orbit coupling.", "The remaining notes are on the crystal's structure and ground state.", "Without spin–orbit coupling, the gap in r²SCAN+rVV10 of a compound of Pb, Bi or Po can be far wider than the real one, as it is in PbTe and Bi₂Te₃.", "With spin–orbit coupling a gap in r²SCAN+rVV10 is usually too narrow, so it needn't be nearer the real one than the gap without."], "structure": {"cell": {"a": 4.227, "c": 24.643}, "sites": [["Cs", "3a", 0, 0, 0], ["Bi", "3a", 0, 0, 0.4937], ["Se", "3a", 0, 0, 0.2276], ["S", "3a", 0, 0, 0.7654]], "relaxed_in": "r²SCAN+rVV10", "starting_structure": "a calculated one from the Open Quantum Materials Database"}, "values": {"mean_charges_e": {"Cs": 0.78, "Bi": 1.28, "Se": -0.97, "S": -1.09}, "mean_basin_volumes_Å3": {"Cs": 36.7, "Bi": 23.4, "Se": 35.5, "S": 31.6}}, "ground_state": {"method": "r²SCAN+rVV10", "program": "our DFT code", "energy_above_hull_meV_per_atom": 3, "magnetic_order": "none"}, "run_times": {"this_property": ["Our DFT code, r²SCAN+rVV10 single point with Bader charges (4 atoms, 392 k-points): 20 s on 4 vCPUs (Intel Xeon)."]}}